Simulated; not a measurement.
{"formula": "Mo3Al", "space_group": "Pm-3n", "property": "surface energy and work function", "of": {"face": "(1 0 0)", "termination": "half a plane of Mo, with Mo2Al at 1.24 Å beneath it as cut"}, "method": {"name": "r²SCAN on a slab", "program": "dft", "known_error": "In our r²SCAN tests, work functions were 0.2 eV too low on average and up to 0.7 (37 faces of 16 crystals), and five elements' mean surface energies within 21% of measurement; compounds' are untested."}, "notes": ["The surface stress is rough: in our test on one face of a metal, it went from 0.8 to 1.9 N/m with the mesh and the thickness.", "The cut leaves half of one plane on each side, and a face that ends in a whole plane can have very different values.", "The cut breaks 36.8 Mo–Mo (2.47 to 3.03 Å) and 24.5 Mo–Al (2.76 Å) bonds per nm², for the two new faces together.", "The slab is bare and stoichiometric. A learned potential (PET-OMat) chose its cut and starting positions, from which r²SCAN relaxed it. A reconstruction may have been missed, and no other thickness was tried."], "structure": {"cell": {"a": 4.946}, "sites": [["Mo", "6c", 0.25, 0, 0.5], ["Al", "2a", 0, 0, 0]], "relaxed_in": "r²SCAN", "starting_structure": "a calculated one from the Materials Project", "slab": {"atoms": 48, "thickness_A": 14.8, "surface_cell": {"a": 6.99, "b": 6.99, "gamma": 90.0}}}, "values": {"surface_energy_J_per_m2": 2.96, "work_function_eV": 4.28, "tensile_surface_stress_averaged_over_directions_N_per_m": 2.2, "outer_atoms_move_out_from_slab_middle_A": {"Mo": -0.17}}, "ground_state": {"method": "r²SCAN", "program": "dft", "energy_above_hull_meV_per_atom": 0, "magnetic_order": "none"}, "notes_on_the_results": {"notes": ["Another cut of this face gives 3.0 J/m², as the mean of its two sides."]}, "run_times": {"this_property": ["The learned potential PET-OMat, screening and relaxations of candidate slabs, 3 runs (at most 112 atoms): from 39 s (1 face) to 2.2 min (8 faces) on 16 vCPUs, summing to 3.6 min.", "r²SCAN relaxation in a fixed cell, 6 runs (cell with vacuum): from 2.6 min (32 atoms, 36 k-points, 5 steps) to 21 min (64 atoms, 18 k-points, 7 steps) on 16 vCPUs, summing to 43 min.", "r²SCAN single point, 8 runs: from 18 s (16 atoms, 896 k-points) to 4.0 min (64 atoms, 40 k-points, cell with vacuum) on 16 vCPUs, summing to 11 min.", "r²SCAN single point, 3 runs (8 atoms): from 16 s (1,694 k-points) to 62 s (1,672 k-points) on 4 vCPUs, summing to 2.3 min.", "Together these used 16 vCPU-hours.", "These runs were for 6 cuts of its faces together."]}}